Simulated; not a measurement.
{"series": "Knocking Al, kicked with any ligands of its own, off bare Al(110), along the normal, after a modification (added Br)", "what_changes": "the coverage, and with it the site", "about": "These values are gathered from the members' own records, and the series may have further members that aren't given here. A pair of members is compared in the methods that have both. The methods disagree on it if two put it in opposite orders, each by more than any stated margin, and it's otherwise too close to tell if one is within that margin. Signs are counted likewise. A percentage is null where the mean size is within the margin. Agreement between methods doesn't show that they're right.", "quantities": [{"quantity": "the least kick that takes it off, in eV", "methods_and_checks": ["Molecular dynamics in r²SCAN in VASP, on few k-points, with each threshold found to within 3%. Where surfaces are compared, each has one site, chosen for its few bonds to the host, and beside a foreign atom if any is. It needn't be the easiest site. A group's atoms all get the same velocity, and the threshold for a recoil of just one of them could be quite different. A sample was searched again in other functionals. Three thresholds in r²SCAN were checked against electron-beam damage. A threshold's largest part is the energy to free an atom, which was checked by 24 elements' cohesive energies, without zero-point or spin–orbit terms. In r²SCAN those are a mean of 0.36 eV (6%) off, and the differences between elements 0.51 eV (25%), of which 94% have the right sign. The three thresholds meet the marks that were set beforehand, but those differences miss theirs, of 20%, so a comparison between elemental solids is rough."], "members": [{"member": "none: Al from atom 56, with 7 bonds to Al", "r²SCAN": 3.97}, {"member": "1 in the cell, or 1.1 per nm²: AlBr from atom 56, with 7 bonds to Al", "r²SCAN": 2.69}, {"member": "2 in the cell, or 2.2 per nm²: AlBr from atom 59, with 7 bonds to Al", "r²SCAN": 2.72}, {"member": "4 in the cell, or 4.4 per nm²: AlBr from atom 59, with 7 bonds to Al", "r²SCAN": 3.07}, {"member": "6 in the cell, or 6.7 per nm²: Al from atom 57, with 9 bonds to Al and Br", "note": "AlBr₂ leaves.", "r²SCAN": 9.29}, {"member": "8 in the cell, or 8.9 per nm²: AlBr₂ from atom 61, with 2 bonds to Br", "note": "AlBr₃ leaves.", "r²SCAN": 2.96}, {"member": "12 in the cell, or 13.3 per nm²: AlBr₃ from atom 57, with 1 bond to Br", "note": "Its own record lists doubts.", "r²SCAN": 1.77}]}, {"quantity": "the frozen removal energy, in eV", "methods_and_checks": ["In VASP, on few k-points. The energy to take the kicked atoms far away with every atom frozen, theirs and the slab's, as single points on the r²SCAN structure. The slab and the free atoms are each neutral, and each the lowest that a few starting spins led to. The other methods start from r²SCAN's electronic states, and only rVV10 has long-range dispersion. Nothing relaxes, so it's more than a desorption energy. It can't be measured."], "members": [{"member": "none: Al from atom 56, with 7 bonds to Al", "r²SCAN": 3.84, "r²SCAN+rVV10": 4.0, "PBEsol": 4.06, "RPBE": 3.32}, {"member": "1 in the cell, or 1.1 per nm²: AlBr from atom 56, with 7 bonds to Al", "r²SCAN": 2.45, "r²SCAN+rVV10": 2.7, "PBEsol": 2.54, "RPBE": 1.82}, {"member": "2 in the cell, or 2.2 per nm²: AlBr from atom 59, with 7 bonds to Al", "r²SCAN": 2.44, "r²SCAN+rVV10": 2.7, "PBEsol": 2.52, "RPBE": 1.8}, {"member": "4 in the cell, or 4.4 per nm²: AlBr from atom 59, with 7 bonds to Al", "r²SCAN": 2.52, "r²SCAN+rVV10": 2.81, "PBEsol": 2.58, "RPBE": 1.81}, {"member": "6 in the cell, or 6.7 per nm²: Al from atom 57, with 9 bonds to Al and Br", "r²SCAN": 4.15, "r²SCAN+rVV10": 4.34, "PBEsol": 4.49, "RPBE": 3.55}, {"member": "8 in the cell, or 8.9 per nm²: AlBr₂ from atom 61, with 2 bonds to Br", "r²SCAN": 2.82, "r²SCAN+rVV10": 3.09, "PBEsol": 2.88, "RPBE": 2.13}, {"member": "12 in the cell, or 13.3 per nm²: AlBr₃ from atom 57, with 1 bond to Br", "note": "Its own record lists doubts.", "r²SCAN": 1.38, "r²SCAN+rVV10": 1.99, "PBEsol": 1.33, "RPBE": 0.34}], "agreement": {"margin": 0.1, "all methods": {"on_each_member's_sign": {"agree": 7, "disagree": 0}, "on_each_pair's_order": {"agree": 18, "disagree": 0, "too_close_to_tell": 3}}, "r²SCAN+rVV10 against r²SCAN": {"on_each_member's_sign": {"agree": 7, "disagree": 0}, "on_each_pair's_order": {"agree": 18, "disagree": 0, "too_close_to_tell": 3}, "mean_difference": 0.29, "mean_absolute_difference_as_percent_of_the_mean_size": 10.4, "mean_absolute_difference_in_changes_between_members_as_percent_of_their_mean_size": 13.7}, "PBEsol against r²SCAN": {"on_each_member's_sign": {"agree": 7, "disagree": 0}, "on_each_pair's_order": {"agree": 18, "disagree": 0, "too_close_to_tell": 3}, "mean_difference": 0.114, "mean_absolute_difference_as_percent_of_the_mean_size": 4.6, "mean_absolute_difference_in_changes_between_members_as_percent_of_their_mean_size": 13.2}, "RPBE against r²SCAN": {"on_each_member's_sign": {"agree": 7, "disagree": 0}, "on_each_pair's_order": {"agree": 18, "disagree": 0, "too_close_to_tell": 3}, "mean_difference": -0.69, "mean_absolute_difference_as_percent_of_the_mean_size": 24.6, "mean_absolute_difference_in_changes_between_members_as_percent_of_their_mean_size": 16.0}}}]}